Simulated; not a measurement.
{"material": "bilayer CaPSe₃", "family": "van der Waals bilayers", "design": {"layer": "CaPSe3"}, "joint": "bilayer CaPSe₃", "method": "Two layers in vacuum, at 0 K, with their atoms and lattice relaxed in r²SCAN+rVV10 (PAW, 500 eV, and 700 eV for the lattice). They are also pressed up to 1.2 Å closer and relaxed again, and the lower minimum is kept. Stiffnesses are those between the layers' centres of mass, with each plane of atoms free to move as a whole, and that for shear is the mean of two directions. The parted layers keep the joint's lattice. Where a crystal has two unlike gaps that alternate, only one is calculated. Band gaps are found on a k-mesh, where any spin–orbit shift is r²SCAN's, and any shift to HSE06 is interpolated from a mesh that may be coarser. Energies and forces have no spin–orbit coupling or dipole correction. No other stacking, magnetic order or charge-density wave is sought.", "check_against_measurements": {"summary": "Against the shear modes of few-layer graphene, hBN and 18 stacks of chalcogenides, measured by Raman scattering or pump and probe, the mean shear stiffness was 38% off in a change between two of them, and it met the check's bar only without Bi₂Te₃ (Zhao et al., 2014), which had been set aside beforehand. It was too low in every case, and by 26 to 62% in the tellurides, among them MnBi₂Te₄ (Bartram et al., 2022), the only magnet or ternary, and one crystal's softer direction was threefold off (Froehlicher et al., 2017). Against breathing modes the normal stiffness was too low in 17 of 20 crystals, and most of its error is from Bi₂Te₃ and MnBi₂Te₄, whose measurements others contradict. The gap was 0.15 Å wider on average than 26 bulk crystals' (Crystallography Open Database), or 0.08 Å without the four whose outermost atoms are pnictogens. The work of separation missed its bar, and at 0.19 J/m² off in a change did no better than predicting none.", "properties": {"shear stiffness": {"bar": "met", "least_change_taken_as_resolved": "40%"}, "normal stiffness": {"bar": "missed, with an error in a change of 76% on all 20 crystals, against a bar of 28%, and 104% for predicting no change", "least_change_taken_as_resolved": "80%"}, "gap between the layers": {"bar": "missed, with an error in a change of 0.33 Å, against a bar of 0.15, and 0.64 for predicting no change", "least_change_taken_as_resolved": "0.35 Å"}}, "failed": {"work of separation": "an error in a change of 0.19 J/m², against a bar of 0.10 and 0.19 for predicting no change"}}, "start": "The layers began as they lie in a library's structure of the crystal, which a learned potential had relaxed. The library doesn't list that structure as measured. Their gap began at 3.81 Å. Once relaxed, they were pressed 1.2 Å closer and relaxed again, which led to the same energy, within 0.002 J/m².", "spins": "The calculation has no spin polarisation.", "k_mesh": [9, 9], "values": {"normal_stiffness_GPa_per_nm": 37.6, "breathing_mode_per_cm": 28.7, "breathing_mode_share_of_rigid_motion": 1.0, "shear_stiffness_GPa_per_nm": 13.8, "shear_modes_per_cm": [17.4, 17.4], "gap_between_outermost_nuclei_angstrom": 3.222, "nearest_atoms": "Se–Se", "nearest_distance_angstrom": 3.86, "work_of_separation_J_per_m2": 0.218, "rigid_pull_angstrom_and_J_per_m2": [[-0.3605, 0.0353], [-0.1805, 0.0075], [-0.0005, 0.0], [0.1795, 0.0054], [0.3595, 0.0183], [0.5395, 0.0351], [0.7195, 0.0533], [0.8995, 0.0714], [1.0795, 0.0884]], "one_layer_as_it_lies_in_the_joint": {"method": "HSE06 plus r²SCAN's spin–orbit shift", "band_gap_eV": 3.38}, "bilayer": {"method": "HSE06 plus r²SCAN's spin–orbit shift", "band_gap_eV": 3.34}}, "structure_before_relaxing": {"lattice_angstrom": [[6.8885, 0.0, 0.0], [-3.4443, 5.9656, 0.0], [0.0, 0.0, 25.92]], "symbols": ["Ca", "Ca", "Se", "Se", "Se", "Se", "Se", "Se", "P", "P", "Ca", "Ca", "Se", "Se", "Se", "Se", "Se", "Se", "P", "P"], "positions_angstrom": [[0.0, 0.0, 9.182], [0.0, 3.977, 9.327], [2.335, 0.192, 11.055], [1.334, 2.051, 7.455], [4.445, 0.13, 7.455], [5.555, 1.926, 11.055], [2.443, 3.847, 11.055], [4.554, 3.785, 7.455], [3.444, 1.989, 10.386], [3.444, 1.989, 8.123], [3.444, 1.989, 16.593], [0.0, 0.0, 16.738], [-1.109, 2.181, 18.465], [-2.11, 4.04, 14.865], [1.001, 2.118, 14.865], [2.11, 3.914, 18.465], [-1.001, 5.836, 18.465], [1.109, 5.773, 14.865], [0.0, 3.977, 17.797], [0.0, 3.977, 15.534]], "layer": [0, 0, 0, 0, 0, 0, 0, 0, 0, 0, 1, 1, 1, 1, 1, 1, 1, 1, 1, 1]}, "structure": {"lattice_angstrom": [[6.7769, 0.0, 0.0], [-3.3885, 5.869, 0.0], [0.0, 0.0, 25.92]], "symbols": ["Ca", "Ca", "Se", "Se", "Se", "Se", "Se", "Se", "P", "P", "Ca", "Ca", "Se", "Se", "Se", "Se", "Se", "Se", "P", "P"], "positions_angstrom": [[0.0, 0.0, 9.23], [0.0, 3.913, 9.956], [2.095, 0.305, 11.349], [1.308, 2.259, 7.83], [4.167, 0.003, 7.83], [5.465, 1.662, 11.349], [2.605, 3.902, 11.349], [4.691, 3.607, 7.83], [3.388, 1.956, 10.7], [3.388, 1.956, 8.462], [3.388, 1.956, 15.965], [0.0, 0.0, 16.69], [-1.302, 2.262, 18.091], [-2.077, 4.207, 14.571], [0.784, 1.967, 14.571], [2.081, 3.61, 18.091], [-0.778, 5.866, 18.091], [1.293, 5.564, 14.571], [0.0, 3.913, 17.458], [0.0, 3.913, 15.22]], "layer": [0, 0, 0, 0, 0, 0, 0, 0, 0, 0, 1, 1, 1, 1, 1, 1, 1, 1, 1, 1]}, "run_times": ["r²SCAN+rVV10 relaxation of the lattice in the DFT code, 2 runs (20 atoms): 253 to 353 s each on 16 vCPUs (AMD EPYC, Intel Xeon).", "r²SCAN+rVV10 relaxation, 3 runs (10 to 20 atoms): 32 to 63 s each on 16 vCPUs (AMD EPYC).", "r²SCAN+rVV10 single points, 9 runs (20 atoms): 128 to 1,233 s each on 16 vCPUs (AMD EPYC, Intel Xeon).", "r²SCAN+rVV10 band edges, 4 runs (10 to 20 atoms): 11 to 28 s each on 16 vCPUs (AMD EPYC, Intel Xeon).", "r²SCAN spin–orbit band edges (10 atoms): 140 s on 16 vCPUs (Intel Xeon).", "HSE06 band edges, 2 runs (10 to 20 atoms): 52 to 137 s each on 16 vCPUs (AMD EPYC).", "r²SCAN spin–orbit band edges (20 atoms): 53 s on 60 vCPUs (AMD EPYC)."]}